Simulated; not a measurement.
{"formula": "Na2BaPbBr6", "space_group": "R3", "property": "band gap", "method": {"name": "HSE06, without phonons or spin–orbit coupling, but for the values that name the coupling", "program": "dft", "known_error": "In our tests on ten halides of Tl or Pb, HSE06 without spin–orbit coupling missed the measured gap by 0.3 eV on average, either way."}, "notes": ["HSE06's band edges were sought on its k-mesh, at points where the ground state's bands lie at or near their edges, and where its own levels pointed to a narrower gap. So a place that symmetry doesn't fix is usually taken from those bands, and is only rough.", "The change that spin–orbit coupling makes to the gap is from HSE06 made self-consistent with it.", "In our tests on five halides of Tl or Pb, HSE06's gap with the coupling was 0.4 to 1.0 eV narrower than the measured one.", "Coordinates of k are in the reciprocal axes of the conventional cell."], "structure": {"cell": {"a": 7.643, "c": 19.877}, "sites": [["Na", "3a", 0, 0, 0], ["Na", "3a", 0, 0, 0.493], ["Ba", "3a", 0, 0, 0.2055], ["Pb", "3a", 0, 0, 0.6949], ["Br", "9b", 0.024, 0.3178, 0.0905], ["Br", "9b", 0.0182, 0.6167, 0.2588]], "relaxed_in": "r²SCAN+rVV10", "starting_structure": "a calculated one from the Alexandria database"}, "values": {"band_gap_eV": 4.7, "gap_type": "indirect", "valence_top_at": "near k = (0.14, 0.14, 0)", "conduction_bottom_at": "zone-boundary point k = (0, 0, 1.5)", "least_direct_gap_eV": 4.81, "least_direct_gap_at": "zone-boundary point k = (0, 0, 1.5)", "band_gap_with_spin_orbit_eV": 3.97, "least_direct_gap_with_spin_orbit_eV": 4.07}, "ground_state": {"method": "r²SCAN+rVV10", "program": "dft", "energy_above_hull_meV_per_atom": 57, "band_gap_eV": 4.14, "band_gap_with_spin_orbit_eV": 3.43, "magnetic_order": "none"}, "run_times": {"this_property": ["HSE06 single point with band energies, 2 runs (10 atoms, 16 k-points): 11 s (bands at 4 k-points) and 39 s (bands at 3 k-points) on 16 vCPUs.", "HSE06+SOC single point with band energies (10 atoms, 16 k-points, bands at 4 k-points): 72 s on 16 vCPUs (AMD EPYC).", "Together these used 33 vCPU-minutes."]}}